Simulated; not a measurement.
{"formula": "FrFeF3", "space_group": "C2/m", "property": "Bader charges", "method": {"name": "r²SCAN+U (U = 2.5 eV on Fe), with Bader's analysis of the density", "program": "our DFT code", "known_error": "In our tests on over 100 crystals, our DFT code's and VASP's mean charges of an element differed by 0.01 e in the median, and by about 0.3 e at most, in perchlorates, where our DFT code's match a calculation with all the electrons."}, "notes": ["A Bader charge is not an oxidation state: in a salt it's usually smaller, and in an alloy it also counts how the atoms share the space.", "Our own script averages the atoms' charges, and gives any maximum of the density on a bond between two like atoms of a non-metal or metalloid to those atoms.", "The values leave out spin–orbit coupling.", "The remaining notes are on the crystal's structure and ground state.", "Nearly all the compounds of Fr from which the hull is built are copies of like elements' compounds, so a missing competing phase is likelier than usual.", "In our tests on five chlorides and bromides, the gap in r²SCAN with a U was up to 1.5 eV too narrow. We have tested no fluoride, whose gap may be several eV too narrow.", "r²SCAN+U can choose the wrong magnetic order, or give one to a crystal that really has none.", "With a U, an order of the d orbitals can distort a crystal far more than it really does."], "structure": {"cell": {"a": 11.022, "b": 6.376, "c": 8.592, "beta": 117.67}, "sites": [["Fr", "2a", 0, 0, 0], ["Fr", "4i", 0.214, 0, 0.6406], ["Fe", "2d", 0, 0.5, 0.5], ["Fe", "4i", 0.3781, 0, 0.1321], ["F", "2b", 0, 0.5, 0], ["F", "4e", 0.25, 0.25, 0], ["F", "4i", 0.3004, 0, 0.3248], ["F", "8j", 0.0097, 0.2865, 0.3157]], "relaxed_in": "r²SCAN+U (U = 2.5 eV on Fe)", "starting_structure": "a guess, made by putting other elements into another crystal's structure, with its cell estimated from like compounds, by learned potentials and a fit to DFT's volumes"}, "values": {"mean_charges_e": {"Fr": 0.94, "Fe": 1.57, "F": -0.84}, "mean_basin_volumes_Å3": {"Fr": 35.7, "Fe": 9.7, "F": 14.6}}, "ground_state": {"method": "r²SCAN+U", "program": "our DFT code", "energy_above_hull_meV_per_atom": 0, "magnetic_order": "antiferromagnetic"}, "notes_on_the_results": {"notes": ["The remaining notes are on the crystal's structure and ground state.", "The crystal's relaxation began in space group R-3m with 15 atoms in the primitive cell, and didn't keep that symmetry."]}, "run_times": {"this_property": ["Our DFT code, r²SCAN+U single point with Bader charges (30 atoms, 84 k-points, spin-polarised): 2.0 min on 16 vCPUs (Intel Xeon)."]}}